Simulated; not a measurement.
{"reaction": "SbH2(OEt) → SbH2(OH) + C2H4", "what": "Loss of an alkene from OEt in ethoxodihydridoantimony, in the gas", "ligands": {"OEt": "ethoxo", "OH": "hydroxo"}, "about": "Each species is calculated as one uncharged molecule in vacuum, in its lowest form found, whatever its form in a real solid, liquid or vapour. Molecules are chosen to fill series, and some have never been made.", "series": ["Loss of an alkene from OEt in MH2(OEt), in the gas", "Loss of an alkene from X in SbH2X, in the gas"], "method": {"program": "The DFT code, in Gaussian basis sets, with all electrons and scalar relativity (X2C).", "structures": "Shapes, conformers and spins were searched with the learned potential OrbMol-v2. The lowest few of each spin were then relaxed in PBE0-D3(BJ), which also gave the harmonic vibrations. That used x2c-TZVPPall on C and H, and the energies' basis on other atoms.", "energies": "Single points on those structures, each with a search for lower electronic states, in x2c-TZVPPall (quadruple zeta from K on) with added diffuse functions, and with no counterpoise correction. Open shells are unrestricted, and so is a singlet where that lowers it. Each species has the spin that is lowest in ωB97M-V, which is the main method. ωB97M(2) is a double hybrid.", "CCSD(T)": "On restricted Hartree–Fock orbitals, in x2c-TZVPPall, plus MP2's change on going to x2c-QZVPPall with added diffuse functions. Hf to Hg instead have cc-pwCVTZ-PP and cc-pwCVQZ-PP, with core potentials. The valence is correlated, with any shells just under it, and the rest is frozen. It isn't extrapolated to a complete basis.", "thermal_terms": "An ideal gas at 1 bar, of rigid rotors with PBE0-D3(BJ)'s unscaled harmonic vibrations. The entropy of modes under about 100 cm⁻¹ is damped by Grimme's formula. Only one conformer counts, so entropies and free energies of floppy molecules are rough. All the methods share these terms, and the spin–orbit shift.", "charges_and_bond_orders": "Intrinsic charges and spin populations come from the DFT code's own form of intrinsic atomic orbitals, and bond orders are Wiberg–Mayer indices in similar orbitals.", "spin_orbit_coupling": "Its shift is that of self-consistent two-component PBE0, in a triple-zeta basis with spin–orbit core potentials on heavy atoms. A light degenerate radical has its first-order lowering instead, and a free F, Cl or Br atom has its hydride's shift plus that lowering (an atom's from the DFT code's built-in PBE atom)."}, "check_against_measurements": "This kind of step is unchecked, as the check had no such case. On 16 measured enthalpies of reductive elimination (of H2, CH4, SiH4 or a halogen, mostly from groups 13 and 14), ωB97M-V is off by a mean of 11 kJ/mol (3.7%), and passes the marks that were set beforehand.", "check_of_the_search": "Of 139 random reactions that were searched again, with 2.5 times the effort and other random starts, 0 of 263 species and 2 of 32 saddles came out over 4 kJ/mol lower. The largest fall in a barrier was 41 kJ/mol (13%). The reaction enthalpies moved by a mean of 0.1 kJ/mol (0.04%). That leaves out 1 whose repeat hadn't ended.", "products_less_reactants": {"enthalpy_at_298_K_kJ_per_mol": {"ωB97M-V": 62.3, "PBE0-D3(BJ)": 75.1, "r²SCAN-D4": 69.3, "ωB97M(2)": 65.4, "CCSD(T)": 59.8}, "agreement": "The 5 values agree on its sign. They span 15 kJ/mol, or 24% of ωB97M-V's.", "its_parts_kJ_per_mol": {"ωB97M-V electronic energy": 73.7, "spin–orbit shift": 0.0, "PBE0-D3(BJ) zero-point energy": -15.1, "heating to 298 K": 3.7}, "PBE0-D3(BJ)_entropy_at_298_K_J_per_mol_K": 156, "ωB97M-V_Gibbs_energy_at_1_bar_kJ_per_mol": {"298 K": 16, "500 K": -17, "700 K": -49}, "D3(BJ)_dispersion's_part_of_PBE0's_value_kJ_per_mol": 7.4}, "barrier": {"path": "One step, in the reactant's spin, in which a hydrogen moves from the alkyl group's second carbon to the ligand's donor atom, whose bond to that group breaks. No other mechanism was searched, and one may be faster.", "search": "It's the lowest found in 24 tries with the learned potential OrbMol-v2, refined in PBE0-D3(BJ). It was followed downhill to both sides in PBE0-D3(BJ) too.", "check_against_measurements": "This kind of step is unchecked, as the check had no such case. A check on 9 measured activation energies (of β-hydride elimination from alkyls of B, Al and Ga, and of the decay of SiH4, Si2H6 and GeH4) missed its marks, as only 5 gave a saddle in PBE0. With ωB97M-V added for such saddles, 9 of the same cases give one, and ωB97M-V is off by a mean of 10 kJ/mol (6.3%), and most on Si2H6, whose saddle lies under its products. Its changes between like molecules are 83% off, and too few are clear for a verdict.", "from_the_separate_reactants_to_the_saddle_without_tunnelling": {"enthalpy_at_298_K_kJ_per_mol": {"ωB97M-V": 259.7, "PBE0-D3(BJ)": 248.4, "r²SCAN-D4": 235.5, "ωB97M(2)": 260.9, "CCSD(T)": 260.3}, "agreement": "The 5 values agree on its sign. They span 25 kJ/mol, or 10% of ωB97M-V's.", "its_parts_kJ_per_mol": {"ωB97M-V electronic energy": 280.9, "spin–orbit shift": -0.1, "PBE0-D3(BJ) zero-point energy": -22.4, "heating to 298 K": 1.3}, "PBE0-D3(BJ)_entropy_at_298_K_J_per_mol_K": 13, "ωB97M-V_Gibbs_energy_at_1_bar_kJ_per_mol": {"298 K": 256, "500 K": 254, "700 K": 251}, "D3(BJ)_dispersion's_part_of_PBE0's_value_kJ_per_mol": -0.1}, "saddle_in_PBE0-D3(BJ)": {"imaginary_wavenumber_cm⁻¹": 1538, "breaking": [{"bond": "C–H", "length_Å": 1.538, "order": 0.32}, {"bond": "O–C", "length_Å": 1.716, "order": 0.59}], "forming": [{"bond": "O–H", "length_Å": 1.148, "order": 0.49}], "moving_hydrogen's_intrinsic_charge_e": 0.34, "centre's_intrinsic_charge_e": 0.62, "atoms_Å": "Sb 0.000 0.000 0.000; H 0.235 -1.698 0.088; H 1.187 0.115 -1.232; C -3.390 -0.644 -2.590; C -2.039 -1.075 -2.648; O -1.543 -0.139 -1.298; H -2.668 0.048 -1.422; H -4.137 -1.329 -2.206; H -3.734 0.085 -3.313; H -1.382 -0.686 -3.418; H -1.779 -2.076 -2.318"}}, "rates": {"method": "Transition-state theory for this one path, with no tunnelling or recrossing. It's capped where the step or its reverse would outrun the collisions of hard spheres 5 Å across. It's the forward rate alone, in the high-pressure limit, so a small molecule at a reactor's pressure can be far slower, and a surface far faster. The rates aren't checked against measurements, and an error of 10 kJ/mol changes one 8-fold at 300 °C. The methods share their entropies, whose error can be tenfold too, and isn't in the spread.", "200 °C": {"log10_of_the_rate_per_s": {"ωB97M-V": -15.0, "PBE0-D3(BJ)": -13.8, "r²SCAN-D4": -12.4, "ωB97M(2)": -15.2, "CCSD(T)": -15.1}, "spread_across_methods_in_powers_of_ten": 2.8, "in_ωB97M-V": {"set_by": "the saddle", "ΔH_kJ_per_mol": 261, "log10_of_the_prefactor_of_exp(−ΔH/RT)_per_s": 13.8}}, "300 °C": {"log10_of_the_rate_per_s": {"ωB97M-V": -10.0, "PBE0-D3(BJ)": -8.9, "r²SCAN-D4": -7.7, "ωB97M(2)": -10.1, "CCSD(T)": -10.0}, "spread_across_methods_in_powers_of_ten": 2.3, "in_ωB97M-V": {"set_by": "the saddle", "ΔH_kJ_per_mol": 262, "log10_of_the_prefactor_of_exp(−ΔH/RT)_per_s": 13.9}}, "400 °C": {"log10_of_the_rate_per_s": {"ωB97M-V": -6.4, "PBE0-D3(BJ)": -5.5, "r²SCAN-D4": -4.5, "ωB97M(2)": -6.5, "CCSD(T)": -6.4}, "spread_across_methods_in_powers_of_ten": 2.0, "in_ωB97M-V": {"set_by": "the saddle", "ΔH_kJ_per_mol": 262, "log10_of_the_prefactor_of_exp(−ΔH/RT)_per_s": 14.0}}}, "species": [{"species": "SbH2(OEt)", "name": "ethoxodihydridoantimony", "formula": "C2H7OSb", "spin": "singlet", "starts_relaxed": {"by the learned potential": 32, "by DFT, until clearly higher": 2}, "in_PBE0-D3(BJ)": {"bonds_to_the_centre": [{"ligand": "H", "count": 2, "distances_Å": {"Sb–H": 1.724}, "bond_order": 0.94, "relaxed_force_constant_N_per_m": 213, "ligand's_intrinsic_charge_e": -0.13}, {"ligand": "OEt", "count": 1, "distances_Å": {"Sb–O": 1.959}, "bond_order": 0.78, "relaxed_force_constant_N_per_m": 317, "ligand's_intrinsic_charge_e": -0.46}], "angles_degrees": {"H–Sb–H": [89], "H–Sb–O": [96]}, "centre's_charge_e": {"intrinsic": 0.72, "Bader": 1.32}, "dipole_moment_D": 0.95, "highest_filled_level_eV": -7.61, "orbital_gap_eV": 6.52, "zero_point_energy_kJ_per_mol": 219.2, "entropy_at_298_K_J_per_mol_K": 337, "strongest_harmonic_infrared_bands_[cm⁻¹,km/mol]": [[616, 84], [1099, 90], [1134, 104], [1907, 380], [3134, 44]], "atoms_Å": "Sb 0.000 0.000 0.000; H 1.072 -1.036 -0.867; H -0.729 0.465 -1.491; C -2.708 -3.268 -0.020; C -1.708 -2.293 -0.590; O -1.311 -1.393 0.424; H -2.267 -3.828 0.806; H -3.030 -3.975 -0.787; H -3.586 -2.740 0.355; H -2.149 -1.742 -1.433; H -0.833 -2.830 -0.984"}}, {"species": "SbH2(OH)", "name": "dihydrido(hydroxo)antimony", "formula": "H3OSb", "spin": "singlet", "starts_relaxed": {"by the learned potential": 24, "by DFT, until clearly higher": 4}, "in_PBE0-D3(BJ)": {"bonds_to_the_centre": [{"ligand": "H", "count": 2, "distances_Å": {"Sb–H": 1.722}, "bond_order": 0.95, "relaxed_force_constant_N_per_m": 215, "ligand's_intrinsic_charge_e": -0.13}, {"ligand": "OH", "count": 1, "distances_Å": {"Sb–O": 1.97}, "bond_order": 0.78, "relaxed_force_constant_N_per_m": 312, "ligand's_intrinsic_charge_e": -0.48}], "angles_degrees": {"H–Sb–H": [90], "H–Sb–O": [97]}, "centre's_charge_e": {"intrinsic": 0.73, "Bader": 1.33}, "dipole_moment_D": 1.4, "highest_filled_level_eV": -7.68, "orbital_gap_eV": 6.41, "zero_point_energy_kJ_per_mol": 69.9, "entropy_at_298_K_J_per_mol_K": 274, "strongest_harmonic_infrared_bands_[cm⁻¹,km/mol]": [[270, 92], [604, 125], [845, 39], [1916, 428], [3902, 69]], "atoms_Å": "Sb 0.000 0.000 0.000; H -0.934 -1.400 0.365; H -1.353 0.680 -0.821; O -0.278 0.923 1.717; H -1.193 0.901 2.002"}}, {"species": "C2H4", "name": "ethylene", "formula": "C2H4", "smiles": "C=C", "spin": "singlet"}], "run_times": ["search over shapes, conformers and spins, with the learned potential OrbMol-v2, 3 runs (5 to 11 atoms): 14 to 61 s each on 4 vCPUs (AMD EPYC).", "PBE0-D3(BJ) relaxations and vibrations, in the DFT code, 3 runs (5 to 11 atoms): 10 to 140 s each on 4 vCPUs (AMD EPYC).", "single points in four functionals, with PBE0's charges and bond orders, in the DFT code, 4 runs (5 to 11 atoms): 17 to 99 s each on 4 vCPUs (AMD EPYC).", "PBE0 single points without and with spin–orbit coupling, in the DFT code, 4 runs (5 to 11 atoms): 3 to 11 s each on 4 vCPUs (AMD EPYC).", "CCSD(T) in a triple-zeta basis, and MP2 in a quadruple-zeta one, in the DFT code, 2 runs (11 atoms): 31 to 37 s each on 16 vCPUs (AMD EPYC).", "CCSD(T) in a triple-zeta basis, and MP2 in a quadruple-zeta one, in the DFT code (5 atoms): 9 s on 8 vCPUs (AMD EPYC).", "CCSD(T) in a triple-zeta basis, and MP2 in a quadruple-zeta one, in the DFT code (6 atoms): 5 s on 4 vCPUs (AMD EPYC).", "search for the saddle point, with the learned potential OrbMol-v2 (11 atoms): 204 s on 4 vCPUs (AMD EPYC).", "PBE0-D3(BJ) saddle search and vibrations, in the DFT code (11 atoms): 383 s on 4 vCPUs (AMD EPYC)."]}